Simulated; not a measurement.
{"material": "amorphous SiO₂/largely crystalline HfO₂ with an oxide layer of Tl, at 10.9×10¹⁴ cations/cm²", "family": "thinner and thicker dipole layers between amorphous silica and largely crystalline hafnia", "design": {"dopant": "Tl", "codopant": null, "share": 50, "cations": 12}, "added_cations_1e14_per_cm2": {"Tl": 10.88}, "method": "Learned potentials made this structure. NEP89 quenched the two films, and PET-MAD relaxed them, and then, with every mass set to 25 u, melted the middle of the stack at 5000 K, held it at 3200 K for 4.5 ps, cooled it to 1400 K in 9 ps and then to 100 K, and relaxed it. r²SCAN at 500 eV (PAW, Γ point, dipole correction) then relaxed it for up to 12 steps, towards 0.12 eV/Å. Atoms tagged 0 stayed where the potentials put them, and those tagged 2 moved as one body. The undoped stacks' and crystalline oxides' values were calculated beforehand in the DFT code, with the same PAW files. A threshold shift is the vacuum step of a blank, which is the same stack with a layer of HfO₂, less this stack's. The blank's layer has as many cations as this one. What HSE06 adds to the blank is taken from a blank with eight. No cell was tested for whether bonds still join the silica to the hafnia.", "check_against_measurements": "At this dose the method failed its check. With La, Al and Y, mean shifts from the blank were 0.37 V off, where predicting no shift gives 0.29, though the three came out in the measured order. From the stack with no layer, which wasn't the check's zero, they were 0.20 V off. The measured values were interpolated or scaled from other doses, and the other elements and quantities are unchecked at this one. No measured shift was compared for Tl.", "limits": "There is no silicon channel, gate metal or fixed charge, and the layer was put at the interface by hand. The potentials have no explicit long-range electrostatics. PET-MAD's energies favour large dipoles more than r²SCAN's do, so it probably exaggerates differences between layers. The slab's free faces can set its gap. The melt's height is fixed by an assumed volume for each oxide, which the added thickness mostly repeats.", "note": "This is one small glass. Its step scatters from glass to glass by 0.6 to 1.2 V, depending on the layer, so only the mean of many is a prediction. A state's shares are as the DFT code divides it among the atoms, and another division would give other shares.", "zero_of_the_shifts": "The blank only adds HfO₂ to HfO₂, which should shift nothing, yet its vacuum step lies 0.41 ± 0.05 V from that of the stack with no layer, for an unknown cause. So the zero of these shifts is unsure by about that much, and those from the blank were mostly more negative than the measured ones.", "threshold_shift_of_all_cells_V": {"mean": -1.462, "standard_error": 0.076, "cells": 119, "mean_from_the_stack_with_no_layer": -1.042}, "r2SCAN": {"vacuum_step_hafnia_less_silica_eV": 0.954, "slab_gap_eV": 2.685, "highest_filled_state_shares": {"O": 0.59, "Si": 0.0, "Hf": 0.03, "Tl": 0.38}, "lowest_empty_state_shares": {"O": 0.24, "Si": 0.0, "Hf": 0.05, "Tl": 0.7}, "threshold_shift_V": -2.827, "largest_force_left_eV_per_angstrom": 0.08, "dopants": {"Tl": {"effective_coordination_number": 2.59, "oxygen_bond_angstrom": 2.462, "share_of_its_oxygens_on_Si": 0.57, "share_of_its_oxygens_on_Hf": 0.43}}, "Si_O_Si_bridges": 46, "oxygens_on_one_Si": 4, "O_O_bonds": 0}, "structure_from_the_learned_potentials": {"cell_angstrom": [10.5, 10.5, 30.0], "elements": "O O O O Si O O Si O Si O Si O O O O O Si Si O O Si Si Si O Si O O O Si O O O Si Si O O O Si O Si O O Si O Si O O Si O O O O O Si O O O O O O Si O Si Si O O O Si O O Si O O Hf O O O O O Hf O Hf Hf O O O Hf Hf O Hf Hf O O Hf Hf O O O O O O O O O Hf O O Hf Hf O O O O O O O Hf O O O Hf Hf Hf O Hf Hf O O O Hf O O O Hf O O O Hf O Hf O Hf O Tl O Tl O Tl O Tl O Tl O O Tl Tl Tl Tl Tl Tl Tl", "tags": "111010101100111010101010011111110101000001110000000000011001110011110001112212122212112122222111111122121221212212112121112111222212211221112122111111111111111111", "positions_angstrom": [[3.586, 7.661, 13.07], [7.76, 8.388, 9.451], [9.798, 2.34, 11.846], [5.884, 2.443, 5.362], [0.662, 1.603, 11.315], [0.564, 1.267, 5.277], [6.537, 9.562, 11.518], [8.22, 1.629, 8.162], [8.662, 6.008, 9.338], [2.877, 5.98, 10.055], [4.979, 0.571, 7.128], [3.121, 4.092, 7.545], [7.361, 1.887, 17.372], [0.352, 8.993, 9.697], [1.18, 8.094, 12.076], [8.508, 2.124, 5.123], [9.098, 8.937, 11.668], [9.2, 8.319, 5.74], [1.519, 8.277, 8.852], [8.0, 7.351, 5.134], [5.757, 0.906, 9.724], [5.835, 0.018, 8.381], [7.674, 8.444, 11.072], [1.862, 1.843, 8.64], [3.276, 1.653, 5.494], [4.239, 8.024, 8.831], [8.416, 2.122, 9.657], [3.231, 4.774, 9.021], [7.94, 4.19, 11.255], [2.172, 6.96, 12.753], [7.461, 6.87, 11.516], [1.639, 6.739, 9.346], [7.012, 6.582, 7.41], [8.606, 5.723, 10.984], [3.934, 6.487, 6.032], [2.966, 8.97, 9.16], [9.583, 1.3, 7.359], [5.411, 6.386, 5.338], [4.66, 1.943, 6.312], [0.157, 7.94, 5.09], [6.974, 6.236, 5.809], [0.61, 0.067, 11.799], [3.178, 1.823, 9.61], [8.324, 2.602, 11.192], [1.915, 0.639, 7.548], [9.534, 1.0, 5.756], [1.792, 3.168, 7.677], [2.84, 7.321, 5.173], [8.152, 7.243, 8.371], [7.395, 0.229, 7.974], [2.162, 9.77, 5.287], [4.149, 7.168, 7.474], [7.429, 4.682, 5.491], [3.195, 5.057, 6.257], [1.643, 8.293, 5.67], [4.409, 3.519, 11.338], [4.265, 6.903, 10.017], [9.048, 9.944, 5.488], [7.467, 2.858, 7.404], [9.969, 5.81, 11.733], [2.504, 5.754, 11.606], [6.018, 0.613, 11.298], [4.41, 3.12, 7.401], [1.981, 0.748, 5.902], [3.567, 2.199, 11.179], [0.638, 1.742, 9.693], [5.485, 8.995, 8.671], [2.067, 2.186, 11.913], [7.337, 3.072, 5.796], [9.196, 7.953, 7.342], [1.437, 8.235, 7.267], [0.173, 9.077, 11.323], [5.636, 3.338, 19.263], [5.55, 0.815, 19.148], [2.222, 0.481, 24.482], [0.469, 6.88, 24.906], [2.336, 0.856, 19.186], [2.225, 9.728, 22.898], [3.97, 3.333, 21.282], [5.722, 9.735, 22.894], [9.221, 0.482, 24.48], [5.722, 7.208, 23.095], [9.21, 9.984, 20.735], [5.722, 0.485, 24.478], [0.508, 5.846, 20.96], [9.26, 0.856, 19.188], [5.722, 1.958, 23.088], [7.49, 2.067, 19.353], [7.473, 8.322, 23.378], [7.472, 4.44, 24.851], [5.721, 5.735, 24.483], [0.473, 3.068, 23.38], [3.973, 4.439, 24.854], [7.435, 0.602, 20.859], [7.443, 7.305, 19.427], [0.423, 2.06, 19.457], [7.457, 8.591, 21.197], [3.964, 8.567, 21.261], [2.306, 6.12, 19.172], [7.435, 5.855, 20.902], [0.472, 4.438, 24.851], [9.222, 7.203, 23.085], [2.326, 3.37, 19.252], [7.475, 6.882, 24.905], [7.555, 7.073, 17.387], [7.473, 3.072, 23.377], [2.222, 7.201, 23.092], [3.976, 5.852, 21.092], [3.971, 8.32, 23.382], [9.216, 4.71, 20.768], [7.472, 9.69, 24.853], [0.47, 9.687, 24.848], [7.456, 3.345, 21.196], [2.222, 1.951, 23.09], [3.974, 0.595, 21.134], [0.49, 3.328, 21.182], [3.97, 6.88, 24.91], [5.739, 4.698, 20.766], [9.223, 1.954, 23.09], [2.297, 8.629, 19.241], [9.261, 6.1, 19.245], [2.214, 4.738, 20.77], [3.971, 3.071, 23.38], [3.962, 7.302, 19.685], [5.658, 8.58, 19.253], [2.211, 9.967, 20.778], [2.221, 5.731, 24.483], [5.721, 4.486, 22.896], [3.971, 1.631, 24.906], [3.973, 9.689, 24.855], [3.983, 2.046, 19.734], [7.471, 1.632, 24.903], [9.219, 9.731, 22.895], [0.623, 2.058, 17.393], [5.738, 9.953, 20.758], [9.223, 4.48, 22.894], [0.472, 1.629, 24.909], [9.189, 8.623, 19.231], [0.508, 7.301, 19.452], [0.487, 8.576, 21.175], [9.222, 5.734, 24.477], [9.209, 3.378, 19.242], [0.473, 8.317, 23.377], [2.224, 4.48, 22.899], [9.173, 1.826, 15.875], [7.148, 1.668, 11.852], [2.47, 7.08, 16.22], [5.589, 6.079, 19.144], [5.039, 5.417, 12.954], [1.523, 6.308, 14.064], [10.442, 4.593, 13.678], [4.506, 0.931, 11.869], [9.333, 5.413, 16.971], [0.396, 7.295, 17.365], [0.5, 0.593, 20.944], [5.904, 4.346, 9.415], [9.097, 8.823, 16.751], [1.98, 3.847, 16.856], [3.238, 9.888, 13.707], [5.894, 0.158, 16.849], [5.89, 5.295, 16.879], [1.798, 10.43, 17.025]]}, "structure_after_r2SCAN": {"cell_angstrom": [10.5, 10.5, 30.0], "elements": "O O O O Si O O Si O Si O Si O O O O O Si Si O O Si Si Si O Si O O O Si O O O Si Si O O O Si O Si O O Si O Si O O Si O O O O O Si O O O O O O Si O Si Si O O O Si O O Si O O Hf O O O O O Hf O Hf Hf O O O Hf Hf O Hf Hf O O Hf Hf O O O O O O O O O Hf O O Hf Hf O O O O O O O Hf O O O Hf Hf Hf O Hf Hf O O O Hf O O O Hf O O O Hf O Hf O Hf O Tl O Tl O Tl O Tl O Tl O O Tl Tl Tl Tl Tl Tl Tl", "tags": "111010101100111010101010011111110101000001110000000000011001110011110001112212122212112122222111111122121221212212112121112111222212211221112122111111111111111111", "positions_angstrom": [[3.587, 7.582, 13.077], [7.757, 8.392, 9.443], [9.801, 2.343, 11.837], [5.884, 2.443, 5.362], [0.661, 1.599, 11.313], [0.564, 1.267, 5.277], [6.553, 9.572, 11.51], [8.22, 1.629, 8.162], [8.675, 6.015, 9.326], [2.868, 5.978, 10.059], [4.979, 0.571, 7.128], [3.121, 4.092, 7.545], [7.008, 1.429, 17.416], [0.343, 8.988, 9.686], [1.217, 8.099, 12.048], [8.508, 2.124, 5.123], [9.107, 8.918, 11.664], [9.2, 8.319, 5.74], [1.516, 8.276, 8.855], [8.0, 7.351, 5.134], [5.761, 0.908, 9.719], [5.835, 0.018, 8.381], [7.681, 8.445, 11.066], [1.862, 1.843, 8.64], [3.276, 1.653, 5.494], [4.236, 8.022, 8.835], [8.421, 2.11, 9.656], [3.225, 4.779, 9.013], [7.964, 4.196, 11.231], [2.148, 6.923, 12.751], [7.454, 6.869, 11.494], [1.642, 6.736, 9.329], [7.012, 6.582, 7.41], [8.618, 5.734, 10.973], [3.934, 6.487, 6.032], [2.962, 8.969, 9.158], [9.583, 1.3, 7.359], [5.411, 6.386, 5.338], [4.66, 1.943, 6.312], [0.157, 7.94, 5.09], [6.974, 6.236, 5.809], [0.593, 0.065, 11.778], [3.178, 1.812, 9.605], [8.333, 2.607, 11.188], [1.915, 0.639, 7.548], [9.534, 1.0, 5.756], [1.792, 3.168, 7.677], [2.84, 7.321, 5.173], [8.152, 7.243, 8.371], [7.395, 0.229, 7.974], [2.162, 9.77, 5.287], [4.149, 7.168, 7.474], [7.429, 4.682, 5.491], [3.195, 5.057, 6.257], [1.643, 8.293, 5.67], [4.4, 3.504, 11.333], [4.256, 6.901, 10.015], [9.048, 9.944, 5.488], [7.467, 2.858, 7.404], [9.968, 5.844, 11.728], [2.485, 5.732, 11.591], [6.014, 0.62, 11.299], [4.41, 3.12, 7.401], [1.981, 0.748, 5.902], [3.564, 2.18, 11.186], [0.64, 1.744, 9.688], [5.479, 8.996, 8.665], [2.064, 2.179, 11.907], [7.337, 3.072, 5.796], [9.196, 7.953, 7.342], [1.437, 8.235, 7.267], [0.183, 9.067, 11.32], [5.284, 2.836, 19.304], [5.194, 0.313, 19.171], [1.86, -0.013, 24.514], [0.108, 6.386, 24.938], [1.968, 0.36, 19.208], [1.864, 9.234, 22.929], [3.607, 2.846, 21.306], [5.361, 9.241, 22.926], [8.86, -0.012, 24.512], [5.361, 6.714, 23.127], [8.852, 9.496, 20.78], [5.36, -0.009, 24.51], [0.144, 5.362, 20.993], [8.906, 0.359, 19.222], [5.36, 1.464, 23.12], [7.14, 1.577, 19.42], [7.112, 7.828, 23.41], [7.111, 3.946, 24.883], [5.36, 5.24, 24.515], [0.112, 2.573, 23.412], [3.612, 3.945, 24.886], [7.072, 0.112, 20.9], [7.081, 6.82, 19.481], [0.061, 1.566, 19.512], [7.099, 8.101, 21.222], [3.6, 8.083, 21.284], [1.934, 5.621, 19.2], [7.069, 5.363, 20.935], [0.111, 3.943, 24.883], [8.861, 6.709, 23.117], [1.972, 2.888, 19.284], [7.114, 6.388, 24.937], [7.183, 6.632, 17.414], [7.112, 2.578, 23.409], [1.861, 6.706, 23.124], [3.614, 5.372, 21.124], [3.61, 7.826, 23.414], [8.854, 4.218, 20.802], [7.111, 9.196, 24.885], [0.109, 9.193, 24.88], [7.103, 2.852, 21.217], [1.861, 1.456, 23.122], [3.613, 0.115, 21.16], [0.133, 2.84, 21.206], [3.609, 6.386, 24.942], [5.373, 4.203, 20.802], [8.862, 1.46, 23.122], [1.928, 8.132, 19.271], [8.895, 5.607, 19.273], [1.854, 4.251, 20.812], [3.61, 2.577, 23.411], [3.602, 6.81, 19.722], [5.302, 8.077, 19.3], [1.851, 9.473, 20.811], [1.86, 5.237, 24.515], [5.36, 3.992, 22.928], [3.61, 1.136, 24.938], [3.612, 9.195, 24.887], [3.625, 1.551, 19.769], [7.11, 1.138, 24.935], [8.858, 9.237, 22.927], [0.307, 1.617, 17.426], [5.372, 9.458, 20.794], [8.862, 3.986, 22.926], [0.111, 1.135, 24.941], [8.828, 8.136, 19.269], [0.141, 6.816, 19.503], [0.123, 8.089, 21.201], [8.86, 5.239, 24.509], [8.857, 2.888, 19.269], [0.112, 7.823, 23.409], [1.863, 3.985, 22.93], [8.817, 1.589, 15.963], [7.142, 1.686, 11.838], [2.156, 6.795, 16.448], [5.23, 5.571, 19.169], [5.085, 5.564, 13.107], [1.462, 6.283, 14.032], [10.344, 4.625, 13.767], [4.502, 0.916, 11.862], [8.928, 5.018, 16.983], [0.017, 6.828, 17.385], [0.147, 0.107, 20.986], [5.856, 4.323, 9.52], [8.727, 8.451, 16.84], [1.512, 3.568, 17.001], [3.333, 9.751, 13.93], [5.575, -0.269, 16.884], [5.533, 4.85, 16.923], [1.4, 10.058, 17.022]]}, "run_times": ["melt and quench of 2 cells with the learned potential PET-MAD, 64 runs (162 atoms): 2,665 to 5,609 s each on 4 vCPUs (AMD EPYC, Intel Xeon).", "r²SCAN relaxation, 119 runs (162 atoms): 107 to 829 s each on 16 vCPUs (AMD EPYC, Intel Xeon).", "HSE06 single point, 4 runs (162 atoms): 426 to 900 s each on 16 vCPUs (AMD EPYC, Intel Xeon)."]}